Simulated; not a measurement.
{"material": "amorphous B₅₇Si₄₃ at 2.421 g/cm³", "family": "covalent amorphous films", "design": {"base": "Si", "second": "B", "second_percent": 57, "third": null, "third_percent": 0, "fourth": null, "fourth_percent": 0, "packing": 102}, "nominal_atomic_percent": {"B": 57.0, "Si": 43.0}, "method": "Learned potentials (NEPs) cooled 6 melts of about 100 atoms (starting temperature 2300 to 2600 K) at 5.1 to 5.8 K/ps, at the design's density. Of several coolings of each, the amorphous one of lowest energy was annealed by the learned potential PET-MAD. The amorphous ones were 6 from NEP89. r²SCAN+rVV10 then relaxed each glass's atoms at 0 K. Springs hindered gas molecules from forming while it was hot, and where there is Si they also hinder any O from bonding to C or H. The density is an input. So fast a quench leaves far more dangling bonds than a real film has, and the composition may really crystallise or unmix. VASP then calculated the cells in r²SCAN+rVV10 at one k-point, without spin. A cell counts as relaxed if no force is over 0.15 eV/Å. A learned potential proposes how the ions follow a strain or a field, and directions in which it slides are pinned. That can leave one cell's modulus a fifth too high. The moduli are Voigt's averages, an upper bound. Neighbours are counted within 0.4 Å of the sum of their covalent radii but not across four-membered rings, and their means are over the atoms other than hydrogen. The mean bond length averages each kind of bond's median, and leaves out bonds to hydrogen. The formation energy is from the elements' crystals and molecules, whose runs had their own cutoff and k-meshes, with no correction. The electrons' responses are plain r²SCAN's. The spectrum is of independent electrons on a finer mesh, with the empty bands raised by HSE06's shift. The index is at 633 nm, from ε∞ in a finite field, with that spectrum's dispersion. A defect's absorption can pull a cell's index below √ε∞.", "check_against_measurements": {"summary": "Against measurements on deposited films, at their measured densities, this method's mean error, and its root-mean-square error in a change, were: Young's modulus 15% high and 31% (9 cases, and 4 with no value); index 31% high and 76% (10 cases, and 7 with no value); dielectric constant κ 4% low and 23% (13 cases, and 1 with no value). Over amorphous materials of all sorts, they were 1% high and 2% for 50 bond lengths, and 1% high and 13% for 53 coordination numbers. The index did no better than predicting no change. No formation energy or thermal conductivity was compared.", "properties": {"Young's modulus": {"bar": "missed, with an error in a change of 31%, against a bar of 22% and 143% for predicting no change", "least_change_taken_as_resolved": "37%"}, "dielectric constant κ": {"bar": "missed, with an error in a change of 23%, against a bar of 15% and 40% for predicting no change", "least_change_taken_as_resolved": "27%"}, "mean bond length": {"bar": "missed, with an error in a change of 2.7% among films, against a bar of 2% and 22% for predicting no change", "least_change_taken_as_resolved": "4%"}, "mean coordination number": {"bar": "missed, with an error in a change of 13% (15% among films), against a bar of 10% and 69% for predicting no change", "least_change_taken_as_resolved": "17%"}}, "failed": {"refractive index": "an error in a change of 76%, against a bar of 3.5% and 18% for predicting no change"}}, "density_g_per_cm3": {"mean": 2.421, "standard_error": 0.0, "cells": 6}, "youngs_modulus_gpa": {"mean": 185.758, "standard_error": 3.875, "cells": 6}, "mean_coordination": {"mean": 5.047, "standard_error": 0.02, "cells": 6}, "mean_bond_length_angstrom": {"mean": 1.996, "standard_error": 0.003, "cells": 6}, "formation_energy_ev_per_atom": {"mean": 0.261, "standard_error": 0.005, "cells": 6}, "pressure_gpa": {"mean": -2.592, "standard_error": 0.601, "cells": 6}, "reuss_lower_bound_on_youngs_modulus_gpa": 180.245, "neighbours": {"B": {"B": {"number": 4.14, "median_distance_angstrom": 1.794}, "Si": {"number": 1.532, "median_distance_angstrom": 2.06}}, "Si": {"B": {"number": 2.031, "median_distance_angstrom": 2.06}, "Si": {"number": 2.186, "median_distance_angstrom": 2.383}}}, "notes_on_the_results": {"remarks": ["Cell 1 gave no response to a field. Its gap in r²SCAN is under 0.25 eV, which is too narrow for a finite field.", "Cell 2 gave no response to a field. Its gap in r²SCAN is under 0.25 eV, which is too narrow for a finite field.", "Cell 3 gave no response to a field. Its gap in r²SCAN is under 0.25 eV, which is too narrow for a finite field.", "Cell 4 gave no response to a field. Its ε∞ was very uneven or far too large, as a level in the gap can make it, and is left out.", "HSE06's highest filled and lowest empty levels at Γ, which may be a defect's, lie 0.26, 0.28, 0.43, 0.49 eV apart in the cells. It puts the six levels on each side of the gap 0.36 eV further apart, on average, than r²SCAN does."]}, "run_times": ["melt and quenches on learned NEPs in LAMMPS, and an anneal on PET-MAD-S 1.6, 6 runs (98 to 102 atoms): 4,751 to 5,725 s each on 4 vCPUs (AMD EPYC).", "r²SCAN+rVV10 relaxation in VASP, 6 runs (98 to 102 atoms): 292 to 732 s each on 16 vCPUs (AMD EPYC, Intel Xeon).", "r²SCAN response to a field in VASP, with no result, 3 runs: 25 to 36 s each on 16 vCPUs (AMD EPYC, Intel Xeon).", "r²SCAN+rVV10 elastic constants in VASP, 6 runs (98 to 102 atoms): 458 to 755 s each on 16 vCPUs (AMD EPYC, Intel Xeon).", "HSE06 levels in VASP, 4 runs (98 to 102 atoms): 42 to 210 s each on 16 vCPUs (AMD EPYC, Intel Xeon).", "r²SCAN optical spectrum in VASP, 4 runs (98 to 102 atoms): 178 to 217 s each on 16 vCPUs (AMD EPYC, Intel Xeon).", "r²SCAN response to a field in VASP (102 atoms): 1,273 s on 16 vCPUs (AMD EPYC).", "r²SCAN+rVV10 force constants in VASP (102 atoms): 732 s on 16 vCPUs (AMD EPYC)."]}